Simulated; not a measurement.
{"formula": "CeCr4S8", "space_group": "R-3m", "property": "magnetic ground state among collinear orders", "method": {"name": "r²SCAN", "program": "dft", "known_error": "On compounds of Ce, Yb and the actinides in our tests, it told rightly whether a magnet has a net moment or is an antiferromagnet in 29 of 41, and gave moments to 30 of 43 that have no magnetic order. Its competing phases and elements may have used any of our builds. Put on one zero, their energies agreed within 0.13 meV per atom in nine of ten, but about one magnetic run in fifty ended in another state."}, "notes": ["The moments are spins alone, and a site's is that within a sphere whose radius is about 0.4 of its atom's shortest bond.", "A label such as Cr1 counts that element's sites, in the structure's order.", "r²SCAN leaves the 4f electron of trivalent Ce at the Fermi level, which can make an insulator a metal. A partly filled 4f shell has several states in r²SCAN, and a calculation can end in one that is up to 0.1 eV per atom above the lowest.", "Beside the open 4f shell of trivalent Ce, Eu or Yb, the gap in r²SCAN usually opens at the 4f levels, and was 4 to 8 times too narrow in our tests on five oxides.", "The moment on Ce is the spin alone, without the orbital moment, which opposes the spin and is usually larger."], "caution": "Some of these results are doubtful; see the notes after them.", "values": {"magnetic_order": "ferrimagnetic", "kind_of_order_is_decided_in_this_method": false, "net_moment_μB_per_formula_unit": 6.0, "magnetisation_T": 0.27, "site_moments_μB": {"Ce": 0.4, "Cr1": -2.58, "Cr2": 2.68, "S1": -0.06, "S2": -0.06}, "list_of_orders": [{"order": "parallel spins", "energy_meV_per_magnetic_atom": 0}, {"order": "the ground state's order (spins opposed in all of the Cr1–Cr2 pairs at 3.50 Å and all at 6.56 Å)", "energy_meV_per_magnetic_atom": 3.3}, {"order": "spins opposed in none of the Cr1–Cr2 pairs at 3.50 Å and all at 6.56 Å (no moment on Ce)", "energy_meV_per_magnetic_atom": 9.2}, {"order": "spins opposed in all of the Cr1–Cr2 pairs at 3.50 Å and none at 6.56 Å (no moment on Ce)", "energy_meV_per_magnetic_atom": 10.6}]}, "structure": {"cell": {"a": 6.956, "c": 18.807}, "sites": [["Ce", "3a", 0, 0, 0], ["Cr", "3b", 0, 0, 0.5], ["Cr", "9d", 0.5, 0, 0.5], ["S", "6c", 0, 0, 0.2359], ["S", "18h", 0.1641, 0.8359, 0.5711]], "relaxed_in": "r²SCAN", "starting_structure": "a calculated one from the Alexandria database"}, "ground_state": {"method": "r²SCAN", "program": "dft", "energy_above_hull_meV_per_atom": 43}, "notes_on_the_results": {"notes": ["The lowest orders lie so close that the rougher and the final runs rank them differently, so the kind of order isn't decided.", "By their coarse meshes of k-points, the list's energies can be several meV off.", "Spins are opposed in all of the Cr1–Cr2 pairs at 3.48 Å and in none of the Cr2–Cr2 pairs at 3.48 Å.", "This is the lowest state found from 12 collinear starts. The list's distances and energies, per Cr, are from rougher runs with fewer k-points, on the structure relaxed from parallel spins. With the two compared states relaxed and with the full k-points, this state lies 1.7 meV per Cr below parallel spins. The list leaves out further states, from +16.3 up."]}}